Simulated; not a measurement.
{"formula": "Ba2SrPbS4", "space_group": "Imma", "property": "effective masses", "method": {"name": "r²SCAN+rVV10 without spin–orbit coupling or phonons, as the bare bands' conductivity masses, averaged over each edge's carriers at 300 K", "program": "The DFT code and BoltzTraP2 26.3.1", "known_error": "In our tests against HSE06 with spin–orbit coupling, r²SCAN's mean masses were 8% off for the electrons of 12 semiconductors and 13% off for the holes of nine, which were mostly too light."}, "notes": ["A carrier's mass is the harmonic mean over directions.", "The distance to the next band is the least at one k-point, among the states within 0.1 eV of the edge.", "Spin–orbit coupling on its heavy atoms can change the masses markedly.", "Coordinates of k are in the reciprocal axes of the conventional cell.", "The remaining notes are on the crystal's structure and ground state.", "The gap in r²SCAN+rVV10 is typically 20 to 30% too narrow, by our tests."], "structure": {"cell": {"a": 8.735, "b": 8.765, "c": 12.369}, "sites": [["Ba", "4a", 0, 0, 0], ["Ba", "4c", 0.25, 0.25, 0.25], ["Sr", "4d", 0.25, 0.25, 0.75], ["Pb", "4b", 0, 0, 0.5], ["S", "8h", 0, 0.0098, 0.7459], ["S", "8i", 0.2422, 0.25, 0.505]], "relaxed_in": "r²SCAN+rVV10", "starting_structure": "a calculated one from the Alexandria database"}, "values": {"electron_mass_mₑ": 0.54, "electron_masses_by_direction_mₑ": {"along b": 0.47, "along a": 0.53, "along c": 0.67}, "electron_density_of_states_mass_mₑ": 0.52, "effective_density_of_conduction_states_at_300_K_per_cm3": 9.5e+18, "conduction_bottom_at": "Γ", "distance_to_the_next_conduction_band_eV": 0.12, "hole_mass_mₑ": 0.92, "hole_masses_by_direction_mₑ": {"along a": 0.78, "along b": 0.86, "along c": 1.2}, "hole_density_of_states_mass_mₑ": 1.8, "effective_density_of_valence_states_at_300_K_per_cm3": 6.3e+19, "valence_top_at": "zone-boundary point k = (0.5, 0, 0.5)", "distance_to_the_next_valence_band_eV": 0.0}, "ground_state": {"method": "r²SCAN+rVV10", "program": "dft", "energy_above_hull_meV_per_atom": 18, "magnetic_order": "none"}, "run_times": {"this_property": ["r²SCAN+rVV10 single point with band energies, 5 runs (16 atoms, 3×3×3 k-mesh): from 15 s (bands at 27 k-points) to 44 s (bands at 320 k-points) on 16 vCPUs (Intel Xeon), summing to 2.3 min.", "BoltzTraP2, band interpolation and Boltzmann transport (16 atoms, 5 bands, 427 irreducible k-points): 3 s on 4 vCPUs (Intel Xeon).", "Together these used 38 vCPU-minutes."]}}